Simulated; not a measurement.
{"formula": "CoRh3", "space_group": "Pm-3m", "property": "magnetic moments under pressure", "method": {"name": "r²SCAN, from cells of slightly less and more volume with the shape and atoms relaxed, at 0 K", "program": "dft", "known_error": "In our tests of r²SCAN on three strongly magnetic metals, the net moment's fall with pressure was within 12% of the measured one in two of them, but three times too small in YFe₂, and in 29 crystals whose d ln m/d ln V was 1 or more, another meta-GGA found no magnetic order in half, and typically differed by a factor of two in the rest."}, "notes": ["The remaining notes are on the crystal's structure and ground state.", "r²SCAN puts the magnetic metals Cr, Fe and Co too low in energy beside many of their compounds, so one that has been made can seem unstable, most of all where that element is among its competing phases.", "r²SCAN can give a metal moments that are too large, or that the real one lacks, and can choose the wrong order."], "caution": "Some of these results are doubtful; see the notes after them.", "structure": {"cell": {"a": 3.759}, "sites": [["Co", "1a", 0, 0, 0], ["Rh", "3c", 0, 0.5, 0.5]], "relaxed_in": "r²SCAN", "starting_structure": "a calculated one from the Open Quantum Materials Database"}, "values": {"log_moment_slope_with_log_volume": 0.79, "hydrostatic_bulk_modulus_GPa": 249}, "ground_state": {"method": "r²SCAN", "program": "dft", "energy_above_hull_meV_per_atom": 35, "magnetic_order": "ferromagnetic"}, "notes_on_the_results": {"notes": ["With 2% less and more volume (steps of 0.02 in ln V), and the shape and atoms relaxed, in the same magnetic order, the pressure changes by +5.22 and −4.72 GPa, which is a bulk modulus of 249 GPa.", "The integral of the spin density's size, which is 1.04 μB per atom, changes by −1.50% when squeezed and by +1.67% when stretched, so d ln m/d ln V is 0.79. The net moment changes by −0.052 and +0.059 μB per formula unit.", "Its elastic constants didn't settle whether the structure is mechanically stable, and these results are for it with its symmetry kept.", "The remaining notes are on the crystal's structure and ground state.", "Another structure of this formula, one built by analogy with a form of FeRh₃, in space group P6_3/mmc, lies 19 meV per atom below the crystal."]}, "run_times": {"this_property": ["r²SCAN relaxation in a fixed cell, 3 runs (4 atoms, 4,000 k-points, spin-polarised, 1 step): 9 to 10 s each on 16 vCPUs (AMD EPYC), summing to 28 s."]}}